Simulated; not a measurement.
{"formula": "WN2", "space_group": "Fd-3m", "property": "point defect", "of": {"defect": "S on N's site"}, "method": {"name": "r²SCAN supercell at one k-point, searched from several starting structures in PBEsol, relaxed in VASP, given its energies by single points in our DFT code, corrected for its size, and set against HSE06's band edges", "program": "VASP 6.6.1 for the supercells' structures, with our DFT code for their energies, our DFT code for the band edges and the permittivity, and pydefect 0.10.1 for the correction", "known_error": "Twenty donors' levels were 0.15 eV from measured ones on average, but the seven deeper than 0.1 eV were 0.4 off and the worst 1.4; formation energies were 0.5 eV off for Schottky and Frenkel pairs, nearly all in halides, and a like calculation of neutral oxygen vacancies was 0.8 eV off. All those tests but the oxygen vacancies' had VASP's energies for the supercells, and not our DFT code's. The cells weren't relaxed again in our DFT code, which would usually change the energies only slightly."}, "notes": ["Only the nearest neighbours are listed, so longer bonds may be left out."], "caution": "Some of these results are doubtful; see the notes after them.", "structure": {"origin_choice": 2, "cell": {"a": 8.504}, "sites": [["W", "8a", 0.125, 0.125, 0.125], ["N", "16c", 0, 0, 0]], "relaxed_in": "r²SCAN", "starting_structure": "a calculated one from the Materials Project"}, "values": {"host_band_gap_eV": 1.38, "stable_charges": [1, 0], "further_charges_may_be_stable": true, "transition_levels": [{"charges": "+1/0", "above_valence_band_eV": 1.37, "below_conduction_band_eV": 0.0, "kind": "shallow donor"}], "formation_energy_with_fermi_level_at_valence_band_top_eV": {"+1": -0.54, "0": 0.83}, "formation_energy_with_fermi_level_in_mid_gap_eV": 0.15, "growth_for_these_energies": {"chemical_potentials_from_elements_at_0_K_eV": {"S": -0.66, "N": 0.0}, "in_equilibrium_with": ["the phases into which the crystal would decompose, in its place", "solid W₂N₃ from the Materials Project", "solid WS₂ from the Materials Project"]}}, "ground_state": {"method": "r²SCAN", "program": "our DFT code", "energy_above_hull_meV_per_atom": 166, "magnetic_order": "none"}, "notes_on_the_results": {"notes": ["Charges from +1 to −3 were calculated, in a supercell of 48 atoms whose images lie 12.0 Å apart. There, at one mean-value k-point, away from Γ, VASP relaxed 15 defect structures with PBEsol, and then, with r²SCAN, the best at each charge that the defect held. A relaxation stops, often at its first step in the second functional, once it is predicted to gain under 4 meV more in the first or 8 meV in the second, and that gain is counted. One that runs out of steps may have up to 50 meV left. The size correction (after Kumagai and Oba) uses a static permittivity of 24.", "Aligned by the mean electrostatic potential, HSE06's valence-band top lies 0.37 eV below r²SCAN's, and its conduction-band bottom 0.14 eV above r²SCAN's, whose gap is 0.87 eV with the supercell's settings. These values leave out spin–orbit coupling, which narrows the ground state's gap by 0.05 eV. Unless it is said below, a deep level stays put while those edges move, so its depth changes by that edge's shift.", "The formation energies and levels are from single points in our DFT code with r²SCAN, at the same k-point, on the structures that VASP relaxed: the perfect cell's and the defect's at charges of +1, 0 and −1. The elements' energies are our DFT code's too, as the chemical potentials are. The structures, the spins, the orbitals that decide which states count and the band masses are VASP's. So are r²SCAN's own gap and band edges above.", "The level (+1/0) is shallow: no deeper state of its electron was found by a search that began in PBEsol, and a hydrogen-like model with a calculated band mass of 0.23 free-electron masses binds it by under 0.01 eV.", "At a charge of +1, it has 2 W at 2.32 Å, where N had 2 W at 1.84 Å, and lies 1.4 Å off the site.", "By these energies the crystal can't form from N₂ at 1000 K and 1 bar (−1.03 eV for N), so, of the growths that its competing phases allow, the one that needs the least of that gas is taken, whether or not it is the best. These energies put the crystal 163 meV per atom above its competing phases of other formulas, so it is taken as level with them, which narrows the chemical potentials' range or fixes them.", "At a charge of −1 the extra electrons spread widely from each of the search's usual starting structures that settled in PBEsol, whose conduction band lies too low. So two distorted starting structures were relaxed again at a k-point where that band lies 0.28 eV higher. None gave a settled structure with those electrons localised in the gap. A DX centre isn't ruled out.", "With the Fermi level at the valence-band top, the formation energy is 3.02 eV at a charge of −1. By these runs that charge is never stable, and in a larger cell the defect may not keep it.", "With the Fermi level less than 0.54 eV above the valence-band top its energy is below zero, so it would form until it had pushed the Fermi level back. No growth is in equilibrium with so unstable a crystal. Its own atoms' chemical potentials are on average 0.16 eV higher than those that are used, and one element's may be many times that, which would shift the formation energies, but not the levels. The supercell's shape and volume were held, and the strain around this S reaches its images, so the formation energies may be too high or too low.", "The remaining notes are on the crystal's structure and ground state.", "The crystal's relaxation moved far from the starting structure.", "The crystal's relaxation began in space group I-42d with 6 atoms in the primitive cell, and ended within 0.03 Å of the higher symmetry of space group Fd-3m.", "Another structure of this formula, one from the Materials Project in space group P6_3/mmc, lies 59 meV per atom below the crystal.", "At its size, the gap in r²SCAN is typically 20 to 40% too narrow, by our tests, and can be under half the real one."]}, "run_times": {"this_property": ["Our DFT code, r²SCAN single point (6 atoms, 6×6×6 k-mesh): 8 s on 4 vCPUs (AMD EPYC).", "Our DFT code, HSE06 single point with band energies (6 atoms, 5×5×5 k-mesh, bands at 1 k-point): 33 s on 16 vCPUs (AMD EPYC).", "Our DFT code, HSE06 single point (6 atoms, 5×5×5 k-mesh): 28 s on 16 vCPUs (AMD EPYC).", "Our DFT code, r²SCAN single point with band energies (6 atoms, 5×5×5 k-mesh, bands at 4 k-points): 5 s on 4 vCPUs (AMD EPYC).", "Our DFT code, r²SCAN DFPT Γ-point phonons, permittivity and Born charges with their ground state (6 atoms, 5×5×5 k-mesh, 8×8×8 k-mesh for the density and further k-points of its own for the field's response): 36 s on 16 vCPUs (AMD EPYC).", "pydefect, finite-size charge corrections, 17 runs: 2 to 3 s each on 4 vCPUs, summing to 39 s.", "Our DFT code, r²SCAN single point, 4 runs (48 atoms, 1 k-point): from 17 s (charged cell) to 43 s on 4 vCPUs (Intel Xeon), summing to 1.9 min.", "Its runs, timed or not, include those on the perfect crystal, and any on an element, but not those behind its hull of competing phases."]}}